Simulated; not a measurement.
{"formula": "CsV2P5O16", "space_group": "Pc", "property": "electric field gradients and quadrupole couplings", "method": {"name": "r²SCAN+U (U = 1 eV on V)", "program": "dft", "known_error": "In our tests on 74 crystals, none a known magnet or with a U, 83 quadrupole couplings lay typically 10% from the measured ones, but small ones can be far off, and in four salts with nearly degenerate d orbitals Fe's Mössbauer splittings were mostly 1.6 to 3 times too large."}, "notes": ["The gradients are for atoms at rest. Vzz is the tensor's principal value of largest size. A coupling is the size of eQVzz/h, for the isotope's tabulated quadrupole moment Q (Stone, IAEA, INDC(NDS)-0833, 2021). A site's number counts its element's sites in the structure's order.", "The gradients are those of the magnetic state, whose order, uneven filling of the orbitals or slight distortion can give a site a gradient or an asymmetry that the structure's symmetry forbids. Where it makes a site's atoms differ, the largest is given. An NQR line leaves out the hyperfine field of that order, which would split it.", "The remaining notes are on the crystal's structure and ground state.", "In our tests on oxides, the gap in r²SCAN with a U missed measured ones by 0.5 eV on average, and was about as often too wide as too narrow.", "r²SCAN+U can choose the wrong magnetic order, or give one to a crystal that really has none."], "caution": "Some of these results are doubtful; see the notes after them.", "values": {"sites": {"Cs": {"Vzz_1e21_V_per_m2": 5.07, "asymmetry": 0.63, "isotope": "133Cs", "quadrupole_coupling_size_MHz": 0.42, "highest_NQR_line_MHz": 0.086}, "V1": {"Vzz_1e21_V_per_m2": 7.53, "asymmetry": 0.41, "Vzz_axis": "at 54° to its shortest bond (to O)", "isotope": "51V", "quadrupole_coupling_size_MHz": 9.47, "highest_NQR_line_MHz": 1.99}, "V2": {"Vzz_1e21_V_per_m2": -8.33, "asymmetry": 0.49, "Vzz_axis": "at 77° to its shortest bond (to O)", "isotope": "51V", "quadrupole_coupling_size_MHz": 10.5, "highest_NQR_line_MHz": 2.19}, "P1": {"Vzz_1e21_V_per_m2": -5.99, "asymmetry": 0.8}, "P2": {"Vzz_1e21_V_per_m2": -6.48, "asymmetry": 0.6}, "P3": {"Vzz_1e21_V_per_m2": -6.67, "asymmetry": 0.74}, "P4": {"Vzz_1e21_V_per_m2": 6.73, "asymmetry": 0.25}, "P5": {"Vzz_1e21_V_per_m2": 6.23, "asymmetry": 0.19}, "O1": {"Vzz_1e21_V_per_m2": 9.03, "asymmetry": 0.22, "isotope": "17O", "quadrupole_coupling_size_MHz": 5.59, "highest_NQR_line_MHz": 1.66}, "O2": {"Vzz_1e21_V_per_m2": 8.36, "asymmetry": 0.36, "isotope": "17O", "quadrupole_coupling_size_MHz": 5.18, "highest_NQR_line_MHz": 1.52}, "O3": {"Vzz_1e21_V_per_m2": 9.07, "asymmetry": 0.17, "isotope": "17O", "quadrupole_coupling_size_MHz": 5.62, "highest_NQR_line_MHz": 1.67}, "O4": {"Vzz_1e21_V_per_m2": 8.71, "asymmetry": 0.2, "isotope": "17O", "quadrupole_coupling_size_MHz": 5.39, "highest_NQR_line_MHz": 1.61}, "O5": {"Vzz_1e21_V_per_m2": 8.94, "asymmetry": 0.17, "isotope": "17O", "quadrupole_coupling_size_MHz": 5.54, "highest_NQR_line_MHz": 1.65}, "O6": {"Vzz_1e21_V_per_m2": 13.4, "asymmetry": 0.45, "isotope": "17O", "quadrupole_coupling_size_MHz": 8.31, "highest_NQR_line_MHz": 2.4}, "O7": {"Vzz_1e21_V_per_m2": 13.3, "asymmetry": 0.38, "isotope": "17O", "quadrupole_coupling_size_MHz": 8.21, "highest_NQR_line_MHz": 2.4}, "O8": {"Vzz_1e21_V_per_m2": 13.0, "asymmetry": 0.48, "isotope": "17O", "quadrupole_coupling_size_MHz": 8.07, "highest_NQR_line_MHz": 2.33}, "O9": {"Vzz_1e21_V_per_m2": 9.91, "asymmetry": 0.06, "isotope": "17O", "quadrupole_coupling_size_MHz": 6.13, "highest_NQR_line_MHz": 1.84}, "O10": {"Vzz_1e21_V_per_m2": 12.9, "asymmetry": 0.47, "isotope": "17O", "quadrupole_coupling_size_MHz": 8.0, "highest_NQR_line_MHz": 2.31}, "O11": {"Vzz_1e21_V_per_m2": 9.48, "asymmetry": 0.1, "isotope": "17O", "quadrupole_coupling_size_MHz": 5.87, "highest_NQR_line_MHz": 1.76}, "O12": {"Vzz_1e21_V_per_m2": 9.2, "asymmetry": 0.23, "isotope": "17O", "quadrupole_coupling_size_MHz": 5.7, "highest_NQR_line_MHz": 1.69}, "O13": {"Vzz_1e21_V_per_m2": 8.6, "asymmetry": 0.2, "isotope": "17O", "quadrupole_coupling_size_MHz": 5.33, "highest_NQR_line_MHz": 1.59}, "O14": {"Vzz_1e21_V_per_m2": 10.0, "asymmetry": 0.15, "isotope": "17O", "quadrupole_coupling_size_MHz": 6.2, "highest_NQR_line_MHz": 1.85}, "O15": {"Vzz_1e21_V_per_m2": 9.13, "asymmetry": 0.38, "isotope": "17O", "quadrupole_coupling_size_MHz": 5.65, "highest_NQR_line_MHz": 1.65}, "O16": {"Vzz_1e21_V_per_m2": 9.51, "asymmetry": 0.31, "isotope": "17O", "quadrupole_coupling_size_MHz": 5.89, "highest_NQR_line_MHz": 1.74}}}, "structure": {"cell": {"a": 7.564, "b": 9.461, "c": 10.293, "beta": 112.04}, "sites": [["Cs", "2a", -0.0011, 0.1964, -0.0003], ["V", "2a", 0.076, 0.3685, 0.6095], ["V", "2a", 0.6233, 0.1435, 0.2142], ["P", "2a", 0.3867, 0.1382, 0.6183], ["P", "2a", 0.4313, 0.2935, 0.8743], ["P", "2a", 0.4854, 0.4605, 0.2382], ["P", "2a", 0.7219, 0.127, 0.5488], ["P", "2a", 0.8752, 0.4188, 0.2718], ["O", "2a", 0.1907, 0.199, 0.5516], ["O", "2a", 0.2177, 0.2994, 0.8121], ["O", "2a", 0.315, 0.4785, 0.6241], ["O", "2a", 0.3901, 0.0188, 0.1431], ["O", "2a", 0.4837, 0.3071, 0.2705], ["O", "2a", 0.504, 0.2123, 0.7669], ["O", "2a", 0.5071, 0.1803, 0.5294], ["O", "2a", 0.5194, 0.4479, 0.8783], ["O", "2a", 0.5232, 0.2291, 0.0145], ["O", "2a", 0.668, 0.4962, 0.2038], ["O", "2a", 0.7024, 0.0699, 0.4053], ["O", "2a", 0.7711, 0.0117, 0.6585], ["O", "2a", 0.8449, 0.2603, 0.251], ["O", "2a", 0.8481, 0.2547, 0.596], ["O", "2a", 0.9534, 0.4604, 0.424], ["O", "2a", 0.986, 0.4708, 0.1873]], "relaxed_in": "r²SCAN+U (U = 1 eV on V)", "starting_structure": "a calculated one from the Materials Project"}, "ground_state": {"method": "r²SCAN+U", "program": "dft", "energy_above_hull_meV_per_atom": 0, "magnetic_order": "ferromagnetic", "kind_of_order_is_decided_in_this_method": false}, "notes_on_the_results": {"notes": ["By Löwdin's projections, V1's d orbitals hold 3.12 electrons, and dxy + dx²−y² − (dxz + dyz)/2 − dz² is +0.54, with z along the axis of Vzz; V2's d orbitals hold 3.15 electrons, and dxy + dx²−y² − (dxz + dyz)/2 − dz² is −0.66, with z along the axis of Vzz. These counts move charge from anions to cations, so they compare only between sites with like neighbours, and to about 0.03 electron. A positive imbalance makes Vzz more positive, but uneven p orbitals, which aren't counted, often outweigh it.", "Where the asymmetry is near 1, Vzz's sign and axis say little.", "The remaining notes are on the crystal's structure and ground state.", "The magnetic order is undecided, since the lowest states are too close to rank with confidence.", "The gap depends on the order: in r²SCAN+U and on the same k-points, another state, with opposed spins and no net moment, has a gap that is 0.09 eV wider.", "The electrons with a U may settle in several states, and this is the lowest that a search found in this cell."]}, "run_times": {"this_property": ["r²SCAN+U single point with electric field gradients (48 atoms, 72 k-points, spin-polarised): 4.5 min on 16 vCPUs (AMD EPYC).", "r²SCAN+U single point (48 atoms, 72 k-points, spin-polarised): 4.0 min on 16 vCPUs (AMD EPYC).", "Together these used 2.2 vCPU-hours."]}}